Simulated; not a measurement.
{"formula": "VRh2Zn", "space_group": "Fm-3m", "property": "optical response and colour of a metal", "method": {"name": "r²SCAN", "program": "dft", "known_error": "In our tests on 21 metals, its reflectance near 633 nm missed the measured one by 4 percentage points in the median, but by 19 to 28 in copper, TiN and AuAl₂, and in an earlier test by 38 in VN."}, "notes": ["The spectrum is that of independent particles, without local fields or spin–orbit coupling. The free electrons' damping isn't calculated, but taken as 0.1 eV. The transitions between bands are smeared by 0.1 eV, and their lifetimes, which would smooth peaks and dips, are left out.", "A reflectance is a flat surface's at normal incidence, and the colour is that of its mirror reflection in daylight. They and ε are means over polarisations. The film is free-standing and has that mean ε, and the sunlight is AM1.5G. The sphere is far smaller than the wavelength, and a value for a range is a mean over photon energy.", "These are the figures of the magnetic order that is given, and can change much with that order. The plasma energy and colour can be far off if the moments are false. Its magnetic order, with its orbitals, has less symmetry than the structure, and so adds to any difference between polarisations. Domains, or warmth, would average that part out.", "The lowest plasmon is taken as the first energy at which ε₁ rises through zero with an ε₂ under 2, or under 5 if that zero is sharp. The strongest peak of energy loss can lie far higher. Over 8 eV ε₁ often grazes zero, so the plasmon can be many eV wide, and another zero could have counted. Its energy hasn't been tested against measurement.", "The remaining notes are on the crystal's structure and ground state.", "r²SCAN can give a metal moments that are too large, or that the real one lacks, and can choose the wrong order."], "caution": "The crystal's structure or ground state is in some doubt; see the notes after the results.", "structure": {"cell": {"a": 5.988}, "sites": [["V", "4a", 0, 0, 0], ["Rh", "8c", 0.25, 0.25, 0.25], ["Zn", "4b", 0.5, 0.5, 0.5]], "relaxed_in": "r²SCAN", "starting_structure": "a calculated one from the Materials Project"}, "values": {"unscreened_plasma_energy_of_free_electrons_eV": 2.62, "polarisation_of_plasmon_and_onset": "in the direction in which the crystal conducts best", "lowest_plasmon_eV": 12.85, "interband_onset_eV": null, "reflectance_percent": {"450 nm": 62, "550 nm": 55, "633 nm": 54, "650 nm": 54}, "permittivity_at_633_nm": {"ε1": 11, "ε2": 27}, "interband_ε2": {"0.5 eV": 73, "0.75 eV": 47, "1 eV": 28, "1.25 eV": 28, "1.5 eV": 29, "2 eV": 27, "3 eV": 29, "5 eV": 8.0}, "colour_CIELAB": {"L*": 79, "a*": 1, "b*": -6, "C*": 6}, "sunlight_absorbed_by_an_opaque_piece_percent": 42, "daylight_through_a_10_nm_film_percent": 15, "width_of_hyperbolic_range_eV": null, "absorption_of_a_small_sphere_in_water_um2_per_um3": {"400 to 700 nm": 7.5, "700 to 1350 nm": 3.9}, "mean_interband_ε2_from_800_to_2500_nm": 38}, "ground_state": {"method": "r²SCAN", "program": "dft", "energy_above_hull_meV_per_atom": 20, "magnetic_order": "ferromagnetic", "kind_of_order_is_decided_in_this_method": false}, "notes_on_the_results": {"notes": ["The free electrons' plasma energy is 2.62 eV (2.9 at 8° from a, 2.9 at 8° from b and 1.9 along c). The plasmon is given for light polarised in the direction in which the crystal conducts best. That polarisation's ε₁ first rises through zero at 0.93 eV, but with an ε₂ of 31 that is too damped to count as a plasmon. The lowest zero that is sharp, or has little loss, is the plasmon at 12.85 eV.", "Up to 8 eV, the mean ε₂ of the transitions between bands has a local peak of 35 at 2.7 eV. For light polarised in the direction in which the crystal conducts best, the ε₂ of the transitions between bands is already over 1 at 0.3 eV, the lowest energy that is looked at, so no onset is given. A clear window, in which it stays under 1 just above the plasmon, is looked for only where the plasmon lies under 5 eV.", "At 633 nm, depending on the polarisation, the reflectance runs from 52 to 57%, a contrast of 5 points.", "The absorption of a small sphere of it in water has no strong, clear peak between 0.5 and 5 eV, but rises to 59 μm² per μm³ by 5 eV. The sphere's plasmon needs ε₁ near −3.5 and a small ε₂.", "From 0.3 eV, the lowest energy that is looked at, to 0.93 eV, ε₁ is negative for one polarisation and positive for another. But to count as hyperbolic it has to be larger in size than ε₂ in both, and no such range is 0.05 eV wide. Within that stretch it comes nearest at 0.30 eV, where ε is −62 + 142i along b and 40 + 120i along c.", "The order of its spins splits polarisations that the structure makes alike, so its contrast between polarisations and any hyperbolic range may owe something to that order, and aren't given as values.", "The remaining notes are on the crystal's structure and ground state.", "The magnetic order is undecided, since no other order was obtained on this structure.", "A distortion to a lower symmetry strains the crystal by up to 0.9% and shifts atoms by up to 0.05 Å, which is averaged out in the structure that is given."]}, "run_times": {"this_property": ["r²SCAN single point with independent-particle optics (16 atoms, 1,024 k-points, 251 bands, k·p interpolation between the k-points, spin-polarised): 4.7 min on 16 vCPUs (AMD EPYC)."]}}